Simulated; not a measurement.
{"property": "core-level binding energies and their shifts (XPS)", "surface": "hydroxylated monoclinic HfO₂(-111), with 2.3 terminal OH and 2.3 bridging OH per nm²", "species": "What this step leaves on the surface.", "step": "Co-reactant's ligand exchange, on hydroxylated monoclinic HfO₂(-111), with 2.3 terminal OH and 2.3 bridging OH per nm²: first Si(OEt)₄ binds at O–H and loses OEt as EtOH; and in this step H₂O replaces the grafted group's OEt with OH, releasing EtOH", "equation": "O–Si(OEt)₃* + H₂O → O–Si(OH)(OEt)₂* + EtOH", "notation": "A star marks what is bound to the surface. The atoms before a grafted atom count the surface's hydrogens that its ligands have taken, and it may be bonded to more. OEt is ethoxo.", "molecules": ["Si(OEt)₄, tetraethoxysilane (TEOS)", "H₂O, water", "EtOH, ethanol"], "structure_from": "r²SCAN+rVV10 in our DFT code relaxed it, after a search with a learned potential. In that functional the step's energy is +0.08 eV, where a negative one is downhill. That doesn't show that the step occurs, and the product may have lower forms.", "series": ["Core levels after a step on several surfaces: first Si(OEt)₄ binds at X–H and loses OEt as EtOH; and in this step H₂O replaces the grafted group's OEt with OH, releasing EtOH, changing the surface", "Core levels after a step on hydroxylated monoclinic HfO₂(-111), with 2.3 terminal OH and 2.3 bridging OH per nm²: first SiL₄ binds at O–H and loses L as HL; and in this step H₂O replaces the grafted group's L with OH, releasing HL, changing the ligand L"], "slab": "The slab was cut from the bulk crystal, with 3 trilayers, of which the lowest is held. Water was split on it, at places that were sought with the learned potential PET-MAD and ranked in r²SCAN+rVV10. Its back has the same ending, which is held too. Here its cell has 81 O, 36 Hf, 22 H, Si and 4 C in all, on 1.31 nm², which makes 0.76 of the added species per nm². A terminal OH can lean over to bridge two Hf at almost no change of energy, so an adsorbate can move it. On the like face of ZrO₂ every OH is bridging.", "definition": "A binding energy is the energy that takes one electron out of that atom's core shell, with the other electrons relaxed and the nuclei held, as in the main line of an X-ray photoelectron spectrum (XPS). It counts from the clean face's vacuum level, with the substrate's own lines held where they are on the clean face, as spectra are aligned in practice. A measured spectrum counts from the sample's Fermi level, and so lies several eV lower, so it's the distances between the lines here, the substrate's included, that compare with one. A shift is this line less the other, so that a positive one is a higher binding energy. Its initial-state part is the change in the depth of the shell's Kohn–Sham level without a hole, and its final-state part is the rest, which is negative where the hole is better screened. Satellites, multiplets and vibrations are left out.", "method": "Plane-wave PAW DFT in VASP 6.6.1, in r²SCAN, HSE06 and PBEsol, all on that one structure, with a cutoff of 450 eV, real-space projectors, Gaussian smearing of 0.05 eV, the Γ point, and the Coulomb kernel cut off across the vacuum. The PAW files are O, Hf_sv_GW, H, Si_GW and C. Each energy is the difference of two self-consistent total energies, with and without the hole (ΔSCF). The hole is spherical and has no spin, and the rest of the core is frozen. The runs have no spin. The electron leaves the slab. Our own classical correction turns the thin slab, with a hole in every cell, into a thick solid with one hole. It treats the hole as a charge in a layered dielectric (after Komsa and Pasquarello, Phys. Rev. Lett. 110, 095505, 2013), whose permittivity is the slab's own answer to a field in r²SCAN. With a hole the bands' fillings are held, with few or no empty bands, so VASP's warnings of too few bands and of their order are expected. The energy is minimised until a step gains under 3 meV, or for at most 16 steps (twice, if those still gain over 30), in PBEsol from the ground state's orbitals, and then in each other functional from the last one's. That aims at the state which grows out of the ground state, though where the hole pulls an empty level down, electrons can drift into it. Charges are Bader's, from critic2, and count the hole's own. They're only a rough guide to a shift, since a hole makes its atom's basin swell, and the border between two atoms of one element moves easily. So a species' gain of Bader electrons overstates what the hole draws from the slab, most of all where its atom is bonded to the surface. A bond here is a distance within about 0.4 Å of the sum of two covalent radii. For H that is 0.3 Å, so a line's fragment may be named without an H that bridges to the surface.", "scale": "The calculation gives only differences, so each functional is made to match one measured line of each element, which no shift depends on: Si 2p3/2 at 107.1 eV in SiH4 gas (our estimate from the 107.3 eV that Ozaki et al., 2016 give for Si 2p, which we take for the doublet's centre); O 1s at 539.9 eV in H2O gas (as given by Ozaki et al., 2016); C 1s at 290.84 eV in CH4 gas (as given by Wang and Chong, 2025); Hf 4f7/2 at 14.2 eV from the Fermi level in hafnium (as given by the X-Ray Data Booklet), with HSE06 made to match r²SCAN on HfCl4 gas instead. ", "known_errors": "Our lab check was on OH, water and small molecules on oxides, half of them on TiO₂. r²SCAN missed 14 measured shifts between two lines of one element in one sample by 0.30 eV on average, or 11% of their mean size (HSE06 by 0.31 eV and PBEsol by 0.29 eV), and by 1.1 at most, and had the right sign in 14 of the 14 of 0.2 eV or more. It missed 4 distances between lines of unlike elements by 0.34 eV on average, or 0.16% (HSE06 by 0.26 eV and PBEsol by 0.53 eV), and by 0.5 at most. That met our own marks. It had no case like this one, with such a species on this sort of substrate, so these values' errors may be larger. A transition metal's own line in a compound is less sure: r²SCAN missed 6 measured shifts of Ti, Cr, Fe and Co between gases by 0.45 eV on average, or 18% (HSE06 by 0.30 eV). The scale of Hf is set in a metallic crystal, and carries over to other materials less well. On such scales r²SCAN's binding energies of gases were off from measurements by -0.1 to +0.1 eV for Sn, -1.2 to -0.3 eV for Ti, -1.1 to -0.3 eV for Cr, +0.3 to +0.4 eV for Fe and +0.2 to +0.9 eV for Co (at most 0.3%), and no other element was tested. A distance between such a line and another element's has that error too, and shifts between like compounds should be surer. On the molecules by which we chose the PAW files, r²SCAN's shifts differed on average from those of all-electron PySCF, whose whole core relaxes, by 0.18 eV for Si (7%; 6 molecules; 0.11 eV in the final-state part alone), 0.03 eV for O (2%; 8 molecules; 0.05 eV in the final-state part alone), 0.05 eV for C (1%; 10 molecules; 0.03 eV in the final-state part alone) and 0.04 eV for Hf (2%; 3 molecules; 0.25 eV in the final-state part alone). In tests on a few insulators and semiconductors, a line moved by 0.03 eV on average and 0.16 at most with the holes twice as far apart, at the same coverage (21 holes, in PBEsol); by 0.03 eV on average and 0.10 at most with a thicker slab (9 holes, in PBEsol); by 0.01 eV on average and 0.08 at most with a finer k-mesh (15 holes, in PBEsol); by 0.03 eV on average and 0.13 at most with a cutoff of 600 eV and exact projectors (9 holes, in r²SCAN). Between our thin slabs of one compound, the distance of the substrate's own lines from each other varies by up to about 0.4 eV (0.7 in SrTiO₃). No shift of a surface species from a free molecule was checked against measurements, and such a one also has the error of the face's vacuum level. The lines are for this coverage, and include the field of the species in the other cells. In three PBEsol tests outside metals, a quarter of the coverage moved a line by 0.14 to 0.37 eV, or 14 to 27% of the species' change to the vacuum level. A line also depends on its structure: bonds 0.02 Å shorter moved one molecule's Hf 4f by 0.22 eV.", "doubts_on_the_structure": ["Each line's atom is described by its bonds in the structure that was used."], "substrate": {"about": "Its own lines are of a hole on one atom near the clean slab's middle, which is only 5 Å under its outermost atoms, moved by their initial-state shifts to the mean of that element's atoms there.", "binding_energy_eV": {"Hf 4f7/2": {"r²SCAN": 21.33, "HSE06": 21.31, "PBEsol": 20.97}, "O 1s": {"r²SCAN": 535.2, "HSE06": 535.2, "PBEsol": 535.35}}, "standard_deviation_of_those_atoms'_levels_in_r²SCAN_eV": {"Hf": 0.05, "O": 0.21}, "electronic_permittivity_in_the_slab's_middle_in_r²SCAN": 4.5, "change_of_the_vacuum_level_from_the_clean_face's_in_r²SCAN_eV": -0.35}, "lines": [{"line": "Si 2p3/2", "atom": "Si1", "which_is": "Si in C4H11O3Si, bonded to 3 O, and to 2 O of the surface", "atoms_like_it_with_itself": 1, "bond_lengths_ang": {"O": [1.68, 1.72, 1.75], "surface O": [1.64, 1.84]}, "height_over_the_clean_face's_outermost_heavy_atom_ang": 0.4, "binding_energy_eV": {"r²SCAN": 107.25, "HSE06": 107.3, "PBEsol": 107.04}, "shifts": [{"from": "free Si(OEt)4's Si bonded to 4 O", "eV": {"r²SCAN": -0.25, "HSE06": -0.25, "PBEsol": -0.32}, "initial-state_part_in_r²SCAN_eV": 1.03, "final-state_part_in_r²SCAN_eV": -1.28}], "in_r²SCAN": {"bader_charge_without_and_with_the_hole_e": [3.2, 3.33], "species'_gain_of_bader_electrons_with_the_hole": 0.43, "correction_for_the_hole's_images_already_included_eV": 2.62}}, {"line": "O 1s", "atom": "O2", "which_is": "O in C4H11O3Si, bonded to C and Si, and to Hf of the surface", "atoms_like_it_with_itself": 2, "bond_lengths_ang": {"C": [1.45], "Si": [1.72], "surface Hf": [2.25]}, "height_over_the_clean_face's_outermost_heavy_atom_ang": 0.3, "binding_energy_eV": {"r²SCAN": 537.25, "HSE06": 537.24, "PBEsol": 537.33}, "shifts": [{"from": "the substrate's own line", "eV": {"r²SCAN": 2.05, "HSE06": 2.05, "PBEsol": 1.98}, "initial-state_part_in_r²SCAN_eV": 1.03, "final-state_part_in_r²SCAN_eV": 1.02}, {"from": "free Si(OEt)4's O bonded to C and Si", "eV": {"r²SCAN": -0.31, "HSE06": -0.3, "PBEsol": -0.34}, "initial-state_part_in_r²SCAN_eV": 1.12, "final-state_part_in_r²SCAN_eV": -1.43}], "in_r²SCAN": {"bader_charge_without_and_with_the_hole_e": [-1.37, -0.8], "species'_gain_of_bader_electrons_with_the_hole": 0.19, "range_of_the_like_atoms'_initial-state_shifts_from_this_one_eV": [0.0, 0.24], "correction_for_the_hole's_images_already_included_eV": 2.63}}, {"line": "C 1s", "atom": "C3", "which_is": "C in C4H11O3Si, bonded to 2 H, O and C", "atoms_like_it_with_itself": 2, "bond_lengths_ang": {"H": [1.09, 1.09], "O": [1.45], "C": [1.51]}, "height_over_the_clean_face's_outermost_heavy_atom_ang": 1.4, "binding_energy_eV": {"r²SCAN": 291.22, "HSE06": 291.28, "PBEsol": 291.16}, "shifts": [{"from": "free Si(OEt)4's C bonded to 2 H, O and C", "eV": {"r²SCAN": -0.78, "HSE06": -0.76, "PBEsol": -0.83}, "initial-state_part_in_r²SCAN_eV": 0.34, "final-state_part_in_r²SCAN_eV": -1.12}], "in_r²SCAN": {"bader_charge_without_and_with_the_hole_e": [0.46, -0.58], "species'_gain_of_bader_electrons_with_the_hole": 0.15, "range_of_the_like_atoms'_initial-state_shifts_from_this_one_eV": [0.0, 0.27], "correction_for_the_hole's_images_already_included_eV": 2.77}}, {"line": "O 1s", "atom": "O4", "which_is": "O in C4H11O3Si, bonded to H and Si", "atoms_like_it_with_itself": 1, "bond_lengths_ang": {"H": [0.96], "Si": [1.68]}, "height_over_the_clean_face's_outermost_heavy_atom_ang": 2.1, "binding_energy_eV": {"r²SCAN": 536.94, "HSE06": 536.92, "PBEsol": 536.97}, "shifts": [{"from": "the substrate's own line", "eV": {"r²SCAN": 1.74, "HSE06": 1.72, "PBEsol": 1.62}, "initial-state_part_in_r²SCAN_eV": -0.25, "final-state_part_in_r²SCAN_eV": 1.99}, {"from": "free H2O's O bonded to 2 H", "eV": {"r²SCAN": -2.96, "HSE06": -2.98, "PBEsol": -2.93}, "initial-state_part_in_r²SCAN_eV": -0.62, "final-state_part_in_r²SCAN_eV": -2.34}], "in_r²SCAN": {"bader_charge_without_and_with_the_hole_e": [-1.44, -0.84], "species'_gain_of_bader_electrons_with_the_hole": 0.16, "correction_for_the_hole's_images_already_included_eV": 2.82}}, {"line": "C 1s", "atom": "C5", "which_is": "C in C4H11O3Si, bonded to 3 H and C", "atoms_like_it_with_itself": 2, "bond_lengths_ang": {"H": [1.09, 1.09, 1.09], "C": [1.51]}, "height_over_the_clean_face's_outermost_heavy_atom_ang": 2.2, "binding_energy_eV": {"r²SCAN": 289.7, "HSE06": 289.72, "PBEsol": 289.68}, "shifts": [{"from": "free Si(OEt)4's C bonded to 3 H and C", "eV": {"r²SCAN": -0.73, "HSE06": -0.72, "PBEsol": -0.76}, "initial-state_part_in_r²SCAN_eV": 0.19, "final-state_part_in_r²SCAN_eV": -0.92}], "in_r²SCAN": {"bader_charge_without_and_with_the_hole_e": [0.04, -1.08], "species'_gain_of_bader_electrons_with_the_hole": 0.11, "range_of_the_like_atoms'_initial-state_shifts_from_this_one_eV": [0.0, 0.22], "correction_for_the_hole's_images_already_included_eV": 2.89}}, {"line": "Hf 4f7/2", "atom": "Hf6", "which_is": "surface Hf bonded to 6 O, and to O of the species", "atoms_like_it_with_itself": 2, "bond_lengths_ang": {"O": [2.03, 2.07, 2.15, 2.16, 2.21, 2.22], "species O": [2.19]}, "height_over_the_clean_face's_outermost_heavy_atom_ang": -1.6, "binding_energy_eV": {"r²SCAN": 21.51, "HSE06": 21.51, "PBEsol": 21.15}, "shifts": [{"from": "the substrate's own line", "eV": {"r²SCAN": 0.19, "HSE06": 0.21, "PBEsol": 0.18}, "initial-state_part_in_r²SCAN_eV": 0.05, "final-state_part_in_r²SCAN_eV": 0.14}], "in_r²SCAN": {"bader_charge_without_and_with_the_hole_e": [2.67, 2.83], "correction_for_the_hole's_images_already_included_eV": 2.38}}, {"line": "O 1s", "atom": "O7", "which_is": "surface O bonded to 3 Hf, and to Si of the species", "atoms_like_it_with_itself": 1, "bond_lengths_ang": {"Hf": [2.21, 2.22, 2.24], "species Si": [1.84]}, "height_over_the_clean_face's_outermost_heavy_atom_ang": -1.3, "binding_energy_eV": {"r²SCAN": 535.44, "HSE06": 535.46, "PBEsol": 535.59}, "shifts": [{"from": "the substrate's own line", "eV": {"r²SCAN": 0.24, "HSE06": 0.27, "PBEsol": 0.24}, "initial-state_part_in_r²SCAN_eV": -0.14, "final-state_part_in_r²SCAN_eV": 0.38}], "in_r²SCAN": {"bader_charge_without_and_with_the_hole_e": [-1.44, -0.87], "correction_for_the_hole's_images_already_included_eV": 2.43}}, {"line": "O 1s", "atom": "O8", "which_is": "surface O bonded to Hf, and to Si of the species", "atoms_like_it_with_itself": 1, "bond_lengths_ang": {"Hf": [2.04], "species Si": [1.64]}, "hydrogen_bonds": ["accepted from O, 1.99 Å from the H"], "height_over_the_clean_face's_outermost_heavy_atom_ang": 0.0, "binding_energy_eV": {"r²SCAN": 535.26, "HSE06": 535.24, "PBEsol": 535.37}, "shifts": [{"from": "the substrate's own line", "eV": {"r²SCAN": 0.06, "HSE06": 0.05, "PBEsol": 0.02}, "initial-state_part_in_r²SCAN_eV": -0.61, "final-state_part_in_r²SCAN_eV": 0.67}], "in_r²SCAN": {"bader_charge_without_and_with_the_hole_e": [-1.48, -0.85], "correction_for_the_hole's_images_already_included_eV": 2.52}}], "agreement_of_the_functionals": {"shifts_whose_sign_they_agree_on": 9, "shifts_whose_sign_they_disagree_on": 0, "other_shifts_within_0.1_eV_of_zero_in_one_or_more": 1, "their_mean_span": "0.06 eV, or 6% of the shifts' mean size"}, "clean_face's_top_atoms'_binding_energies_in_r²SCAN_eV": ["O bonded to H and Hf, 0.0 Å deep: 535.96", "Hf bonded to 7 O, 1.9 Å deep: 21.28", "Hf bonded to 7 O, 2.2 Å deep: 21.59", "O bonded to H and 2 Hf, 0.6 Å deep: 536.22", "O bonded to 3 Hf, 1.3 Å deep: 534.75", "O bonded to 3 Hf, 1.2 Å deep: 535.15", "Hf bonded to 6 O, 1.9 Å deep: 21.52", "O bonded to 4 Hf, 2.8 Å deep: 535.51", "O bonded to 3 Hf, 2.0 Å deep: 534.75", "O bonded to 3 Hf, 1.7 Å deep: 535.11", "O bonded to 3 Hf, 3.2 Å deep: 535.19"], "structure": {"about": "In Å, with z along the outward normal. The atoms with lines are numbered, and the rest of the species and the slab's nearest atoms follow.", "cell_ang": [[11.87, 0.0, 0.0], [-4.945, 11.033, 0.0], [0.0, 0.0, 24.0]], "atoms": ["Si1 0.00 0.00 0.00", "O2 0.89 -1.47 -0.10", "C3 1.26 -2.34 1.00", "O4 -0.17 -0.06 1.67", "C5 2.45 -1.78 1.73", "Hf6 1.45 2.07 -2.03", "O7 0.48 0.08 -1.78", "O8 -1.58 -0.03 -0.47", "C -0.30 3.21 1.52", "C 0.94 2.47 1.10", "O 0.69 1.60 -0.03", "H -0.69 3.81 0.69", "H -1.08 2.52 1.84", "H -0.07 3.88 2.35", "H 1.73 3.16 0.79", "H 1.33 1.85 1.91", "H 2.19 -0.84 2.23", "H 2.78 -2.49 2.49", "H 3.27 -1.61 1.03", "H 1.51 -3.30 0.54", "H 0.39 -2.46 1.65", "H -1.08 0.06 1.93", "H -2.59 -1.73 -0.67", "O 2.70 3.62 -2.40", "Hf -1.62 0.48 -2.45", "O 2.40 1.05 -3.56", "O -0.34 2.06 -3.23", "O 3.22 1.24 -1.11", "Hf 0.94 -2.02 -2.28", "O 0.36 3.95 -1.63", "O 3.79 -3.87 -0.46", "O -1.12 -1.51 -3.06", "H 3.00 -5.38 -0.70", "H 3.73 1.97 -0.67", "O 2.47 -6.14 -1.08", "O -3.57 -0.08 -2.40", "O -0.31 -3.60 -1.62", "H 4.61 -3.92 0.04", "O 2.97 -1.41 -2.21", "O -3.13 -2.44 -1.08", "O 4.42 3.59 -0.43", "O 2.05 -3.79 -2.39", "O -2.67 2.31 -2.21", "Hf 4.15 0.20 -2.68", "Hf 1.60 5.45 -2.39", "O 0.99 -2.19 -4.31"]}, "run_times": ["the ground state of a slab in VASP, in PBEsol and then r²SCAN and then HSE06, with its answer to a field (144 atoms): 4,501 s on 16 vCPUs (AMD EPYC).", "a core hole of a slab in VASP, in PBEsol and then r²SCAN and then HSE06, 8 runs (144 atoms): 1,873 to 3,965 s each on 16 vCPUs (AMD EPYC, Intel Xeon)."]}